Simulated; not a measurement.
{"material": "amorphous SiO₂/largely crystalline HfO₂ with an oxide layer of 50% Eu and 50% La", "family": "dipole layers between amorphous silica and largely crystalline hafnia", "design": {"dopant": "La", "codopant": "Eu", "share": 50}, "added_cations_1e14_per_cm2": {"Eu": 3.63, "La": 3.63}, "method": "Learned potentials made this structure. NEP89 quenched the two films, and PET-MAD relaxed them, and then, with every mass set to 25 u, melted the middle of the stack at 5000 K, held it at 3200 K for 4.5 ps, cooled it to 1400 K in 9 ps and then to 100 K, and relaxed it. r²SCAN in VASP at 420 eV (PAW, Γ point, dipole correction) then relaxed it for up to 12 steps, towards 0.12 eV/Å. Atoms tagged 0 stayed where the potentials put them, and those tagged 2 moved as one body. A threshold shift is the vacuum step of a blank, which is the same stack with a layer of HfO₂, less this stack's. The learned potential is poor for open 4f shells, so it melted Y in place of Eu, and only the DFT relaxation tells the two apart. There Eu is trivalent, with its 4f electrons held in the core, so their levels are left out of the gap. Our DFT code has no PAW file of Eu, Gd or Yb with 4f in the core, so VASP calculated these cells. The undoped ones are our DFT code's.", "check_against_measurements": "This method missed its check: for six elements, differences between mean shifts were 0.32 V off, where 0.25 was allowed and predicting no change gives 0.44. That supports a large change's direction, and not its size. The other quantities are unchecked. No measured shift was compared for Eu.", "limits": "There is no silicon channel, gate metal or fixed charge, and the layer was put at the interface by hand. The potentials have no explicit long-range electrostatics. PET-MAD's energies favour large dipoles more than r²SCAN's do, so it probably exaggerates differences between layers. The slab's free faces can set its gap. The melt's height is fixed by an assumed volume for each oxide, which the added thickness mostly repeats.", "note": "This is one small glass. Its step scatters from glass to glass by 0.6 to 1.2 V, depending on the layer, so only the mean of many is a prediction. A state's shares are of its weight inside VASP's PAW spheres, and another division would give other shares.", "zero_of_the_shifts": "The blank only adds HfO₂ to HfO₂, which should shift nothing, yet its vacuum step lies 0.26 ± 0.05 V from that of the stack with no layer, for an unknown cause. So the zero of these shifts is unsure by about that much, and those from the blank were mostly more negative than the measured ones.", "threshold_shift_of_all_cells_V": {"mean": -0.536, "standard_error": 0.068, "cells": 127, "mean_from_the_stack_with_no_layer": -0.275}, "r2SCAN": {"vacuum_step_hafnia_less_silica_eV": -1.747, "slab_gap_eV": 4.268, "highest_filled_state_shares": {"Si": 0.0, "O": 0.89, "Hf": 0.03, "La": 0.02, "Eu": 0.06}, "lowest_empty_state_shares": {"Si": 0.0, "O": 0.14, "Hf": 0.85, "La": 0.01, "Eu": 0.0}, "threshold_shift_V": 0.274, "largest_force_left_eV_per_angstrom": 0.243, "dopants": {"Eu": {"effective_coordination_number": 5.18, "oxygen_bond_angstrom": 2.295, "share_of_its_oxygens_on_Si": 0.48, "share_of_its_oxygens_on_Hf": 0.57}, "La": {"effective_coordination_number": 6.1, "oxygen_bond_angstrom": 2.467, "share_of_its_oxygens_on_Si": 0.13, "share_of_its_oxygens_on_Hf": 0.87}}, "Si_O_Si_bridges": 43, "oxygens_on_one_Si": 10, "O_O_bonds": 0}, "structure_from_the_learned_potentials": {"cell_angstrom": [10.5, 10.5, 29.0], "elements": "Si Si O O O O O Si O O Si O O O Si O O O Si O O Si Si O O O O Si O O O O Si O Si O Si O Si O O O O O Si O Si Si Si O O Si Si O O O O O O Si O O O O O Si O Si Si O Si O O O O Hf O Hf Hf Hf O O O O O O Hf Hf Hf O O O Hf Hf Hf O O O O O Hf O O O O Hf Hf O O Hf O Hf O O O Hf Hf O O O Hf Hf O O Hf O Hf Hf O Hf O Hf O O O O O O O O O O O O La O O La O O Eu O O La O O O Eu Eu O O O Eu La", "tags": "00011101010000001100100100011011000111101101111110000000010110110001011022212212211211211212211211212222111122221212121212111122212211111111222211111111111111111111", "positions_angstrom": [[7.484, 8.54, 6.048], [7.099, 0.85, 6.037], [1.597, 6.34, 5.706], [1.447, 2.101, 14.008], [5.184, 3.556, 11.542], [8.36, 10.242, 11.491], [4.735, 9.194, 8.715], [10.138, 5.815, 14.527], [6.748, 2.186, 5.17], [0.006, 0.909, 10.896], [2.865, 2.581, 6.173], [6.34, 3.605, 7.281], [8.898, 7.745, 6.095], [1.711, 3.65, 5.736], [1.023, 4.974, 6.347], [5.766, 0.5, 6.936], [7.044, 5.087, 15.629], [7.701, 4.396, 12.043], [5.43, 6.338, 5.812], [4.28, 2.982, 5.533], [7.242, 2.14, 10.934], [6.027, 9.98, 8.187], [9.657, 0.68, 7.867], [9.93, 3.323, 11.294], [5.428, 6.012, 7.427], [2.886, 7.628, 7.663], [1.308, 4.886, 7.949], [5.44, 0.162, 13.647], [1.026, 6.918, 10.515], [9.919, 5.189, 6.156], [6.66, 0.168, 9.487], [9.896, 5.572, 12.908], [6.574, 5.019, 8.063], [10.076, 2.051, 8.661], [5.82, 3.424, 5.74], [1.549, 2.929, 9.91], [6.99, 0.528, 11.013], [3.024, 4.121, 12.742], [1.678, 8.236, 11.235], [6.456, 7.503, 5.382], [3.412, 4.486, 9.802], [9.349, 5.546, 10.248], [7.07, 8.876, 7.596], [5.466, 9.238, 14.426], [6.678, 3.661, 10.966], [6.625, 4.57, 9.619], [9.269, 4.758, 11.649], [3.918, 4.6, 11.385], [9.613, 9.676, 10.545], [3.097, 2.569, 7.772], [2.08, 8.963, 5.576], [1.762, 10.338, 6.407], [2.645, 7.499, 6.058], [8.332, 1.097, 7.056], [2.472, 10.2, 7.851], [7.482, 9.965, 5.236], [10.321, 6.966, 8.106], [2.604, 8.889, 10.084], [4.007, 6.961, 5.369], [10.088, 6.9, 9.74], [4.227, 6.313, 15.539], [2.395, 1.121, 5.652], [9.532, 10.043, 8.965], [4.01, 0.907, 13.719], [0.201, 0.15, 6.736], [9.241, 6.435, 6.985], [7.943, 5.784, 7.676], [0.085, 2.328, 10.172], [3.154, 8.936, 8.584], [9.272, 1.401, 14.311], [2.351, 3.762, 8.785], [5.884, 4.93, 5.084], [5.503, 4.168, 21.9], [5.505, 7.668, 21.893], [8.03, 0.674, 22.094], [10.409, 7.899, 19.805], [8.027, 7.673, 22.091], [4.246, 0.668, 23.477], [2.688, 2.621, 18.153], [9.496, 4.17, 23.489], [2.776, 7.665, 22.084], [4.163, 1.799, 19.18], [0.4, 9.24, 11.532], [0.256, 0.681, 21.896], [1.011, 5.982, 20.182], [8.49, 7.618, 19.07], [4.248, 4.166, 23.482], [5.27, 4.848, 16.412], [3.352, 2.668, 14.222], [5.536, 2.42, 23.857], [4.733, 9.264, 18.76], [0.252, 4.168, 21.906], [9.496, 7.671, 23.478], [8.107, 9.478, 18.297], [5.518, 0.475, 19.702], [3.097, 2.414, 23.912], [9.576, 9.565, 16.904], [6.555, 2.557, 20.245], [0.288, 9.423, 23.84], [5.586, 6.734, 17.796], [1.664, 9.419, 22.373], [0.254, 7.667, 21.895], [2.78, 0.671, 22.086], [3.097, 9.416, 23.898], [8.351, 2.47, 16.697], [0.552, 0.663, 19.736], [5.336, 4.409, 19.762], [2.545, 8.291, 16.544], [8.346, 5.926, 23.91], [9.5, 0.672, 23.48], [5.507, 0.678, 21.898], [1.66, 2.418, 22.386], [9.009, 4.519, 18.86], [5.536, 9.419, 23.844], [3.97, 4.324, 18.116], [6.912, 5.921, 22.382], [7.903, 2.711, 18.605], [8.028, 4.171, 22.103], [1.275, 4.139, 18.118], [3.098, 5.921, 23.908], [5.576, 7.555, 19.7], [6.915, 9.423, 22.381], [1.297, 1.129, 17.941], [4.1, 6.178, 19.979], [0.626, 8.261, 16.005], [1.598, 2.488, 20.236], [4.245, 7.666, 23.472], [1.66, 5.915, 22.385], [8.349, 9.422, 23.909], [0.178, 4.063, 19.785], [0.287, 5.923, 23.856], [6.912, 2.422, 22.388], [1.445, 9.319, 20.215], [2.74, 2.728, 16.164], [9.56, 9.823, 19.69], [7.042, 0.748, 18.419], [6.666, 5.847, 20.263], [6.741, 9.314, 20.272], [9.739, 4.431, 15.257], [0.398, 7.316, 17.926], [8.348, 2.421, 23.916], [5.536, 5.92, 23.849], [0.288, 2.418, 23.859], [2.777, 4.167, 22.1], [2.544, 6.296, 18.19], [6.484, 4.131, 18.098], [5.851, 0.071, 12.051], [0.19, 2.344, 15.981], [9.345, 7.082, 15.256], [2.376, 8.098, 12.642], [7.545, 3.016, 14.744], [6.635, 1.022, 14.352], [7.058, 8.757, 16.738], [8.263, 6.091, 17.278], [1.156, 6.366, 14.855], [5.128, 3.4, 15.04], [9.154, 8.091, 10.282], [0.379, 0.566, 13.059], [3.129, 6.398, 13.604], [9.608, 2.16, 19.577], [4.244, 6.097, 11.774], [0.199, 9.48, 14.516], [4.826, 8.406, 16.417], [8.225, 9.714, 14.88]]}, "structure_after_r2SCAN": {"cell_angstrom": [10.5, 10.5, 29.0], "elements": "Si Si O O O O O Si O O Si O O O Si O O O Si O O Si Si O O O O Si O O O O Si O Si O Si O Si O O O O O Si O Si Si Si O O Si Si O O O O O O Si O O O O O Si O Si Si O Si O O O O Hf O Hf Hf Hf O O O O O O Hf Hf Hf O O O Hf Hf Hf O O O O O Hf O O O O Hf Hf O O Hf O Hf O O O Hf Hf O O O Hf Hf O O Hf O Hf Hf O Hf O Hf O O O O O O O O O O O O La O O La O O Eu O O La O O O Eu Eu O O O Eu La", "tags": "00011101010000001100100100011011000111101101111110000000010110110001011022212212211211211212211211212222111122221212121212111122212211111111222211111111111111111111", "positions_angstrom": [[7.484, 8.54, 6.048], [7.099, 0.85, 6.037], [1.597, 6.34, 5.706], [1.368, 2.358, 13.886], [5.152, 3.62, 11.535], [8.251, 10.196, 11.456], [4.735, 9.194, 8.715], [10.105, 5.853, 14.394], [6.748, 2.186, 5.17], [-0.081, 0.908, 10.878], [2.865, 2.581, 6.173], [6.34, 3.605, 7.281], [8.898, 7.745, 6.095], [1.711, 3.65, 5.736], [1.023, 4.974, 6.347], [5.766, 0.5, 6.936], [6.922, 5.138, 15.369], [7.691, 4.397, 12.026], [5.43, 6.338, 5.812], [4.28, 2.982, 5.533], [7.183, 2.138, 11.002], [6.027, 9.98, 8.187], [9.657, 0.68, 7.867], [9.914, 3.328, 11.257], [5.428, 6.012, 7.427], [2.886, 7.628, 7.663], [1.308, 4.886, 7.949], [5.237, 0.125, 13.446], [0.981, 6.906, 10.518], [9.919, 5.189, 6.156], [6.682, 0.244, 9.418], [9.892, 5.615, 12.783], [6.574, 5.019, 8.063], [10.076, 2.051, 8.661], [5.82, 3.424, 5.74], [1.555, 2.91, 9.912], [6.914, 0.527, 10.969], [2.982, 4.26, 12.636], [1.619, 8.252, 11.185], [6.456, 7.503, 5.382], [3.414, 4.504, 9.745], [9.315, 5.516, 10.169], [7.07, 8.876, 7.596], [5.146, 9.169, 14.151], [6.646, 3.668, 10.96], [6.622, 4.561, 9.613], [9.25, 4.756, 11.578], [3.91, 4.691, 11.308], [9.512, 9.651, 10.509], [3.097, 2.569, 7.772], [2.08, 8.963, 5.576], [1.762, 10.338, 6.407], [2.645, 7.499, 6.058], [8.332, 1.097, 7.056], [2.472, 10.2, 7.851], [7.482, 9.965, 5.236], [10.321, 6.966, 8.106], [2.578, 8.88, 10.065], [4.007, 6.961, 5.369], [10.048, 6.888, 9.722], [4.029, 6.26, 15.59], [2.395, 1.121, 5.652], [9.485, 10.021, 8.937], [3.824, 0.945, 13.483], [0.201, 0.15, 6.736], [9.241, 6.435, 6.985], [7.943, 5.784, 7.676], [0.081, 2.322, 10.163], [3.154, 8.936, 8.584], [9.273, 1.359, 14.109], [2.341, 3.754, 8.771], [5.884, 4.93, 5.084], [5.41, 4.184, 21.618], [5.412, 7.685, 21.612], [7.937, 0.691, 21.812], [10.325, 7.926, 19.547], [7.934, 7.689, 21.809], [4.153, 0.684, 23.195], [2.635, 2.612, 17.937], [9.403, 4.187, 23.207], [2.683, 7.681, 21.802], [4.075, 1.702, 18.902], [0.328, 9.228, 11.429], [0.162, 0.697, 21.614], [0.951, 5.982, 19.915], [8.411, 7.667, 18.815], [4.154, 4.182, 23.201], [5.217, 4.802, 16.228], [3.301, 2.745, 14.044], [5.443, 2.436, 23.575], [4.702, 9.268, 18.512], [0.159, 4.184, 21.624], [9.403, 7.688, 23.196], [8.047, 9.513, 18.019], [5.489, 0.501, 19.458], [3.004, 2.43, 23.63], [9.534, 9.614, 16.657], [6.472, 2.559, 19.983], [0.195, 9.439, 23.558], [5.666, 6.747, 17.582], [1.571, 9.435, 22.091], [0.161, 7.683, 21.614], [2.687, 0.687, 21.805], [3.004, 9.432, 23.616], [8.251, 2.507, 16.454], [0.49, 0.674, 19.468], [5.272, 4.462, 19.523], [2.434, 8.345, 16.324], [8.253, 5.942, 23.629], [9.406, 0.688, 23.199], [5.414, 0.694, 21.616], [1.567, 2.434, 22.104], [8.928, 4.529, 18.628], [5.442, 9.435, 23.563], [3.904, 4.301, 17.945], [6.819, 5.937, 22.101], [7.832, 2.727, 18.356], [7.934, 4.188, 21.821], [1.185, 4.118, 17.84], [3.004, 5.937, 23.627], [5.547, 7.579, 19.443], [6.822, 9.439, 22.099], [1.251, 1.128, 17.691], [4.059, 6.224, 19.675], [0.531, 8.296, 15.827], [1.528, 2.511, 19.975], [4.152, 7.682, 23.191], [1.567, 5.932, 22.103], [8.256, 9.438, 23.627], [0.104, 4.083, 19.509], [0.193, 5.939, 23.575], [6.819, 2.438, 22.106], [1.36, 9.335, 19.958], [2.769, 2.736, 15.987], [9.512, 9.847, 19.382], [6.999, 0.775, 18.176], [6.612, 5.87, 20.018], [6.69, 9.347, 20.017], [9.655, 4.5, 15.144], [0.305, 7.309, 17.689], [8.255, 2.437, 23.635], [5.443, 5.936, 23.567], [0.195, 2.434, 23.578], [2.683, 4.183, 21.818], [2.455, 6.27, 17.863], [6.412, 4.131, 17.86], [5.677, 0.036, 11.861], [0.094, 2.419, 15.839], [9.278, 7.129, 15.052], [2.295, 8.253, 12.611], [7.45, 3.009, 14.448], [6.481, 0.937, 14.139], [7.027, 8.844, 16.436], [8.159, 6.11, 17.042], [1.116, 6.384, 14.746], [5.088, 3.383, 14.84], [9.072, 8.052, 10.258], [0.61, 0.57, 12.965], [3.162, 6.541, 13.525], [9.566, 2.168, 19.251], [4.276, 6.194, 11.645], [0.134, 9.436, 14.296], [4.757, 8.473, 16.262], [8.226, 9.72, 14.57]]}, "run_times": ["melt and quench of 2 cells with the learned potential PET-MAD, 64 runs (164 atoms): 2,066 to 4,894 s each on 4 vCPUs (AMD EPYC, Intel Xeon).", "r²SCAN relaxation in VASP, 127 runs (164 atoms): 2,316 to 6,812 s each on 16 vCPUs (AMD EPYC, Intel Xeon).", "HSE06 single point in VASP, 4 runs (164 atoms): 1,960 to 2,099 s each on 16 vCPUs (AMD EPYC)."]}